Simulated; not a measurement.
{"formula": "Y3Fe4Ge4", "space_group": "C2/m", "property": "orbital make-up of the electronic states", "method": {"name": "r²SCAN, with Löwdin's projections of the states", "program": "our DFT code", "known_error": "In our tests on 61 crystals, our DFT code and VASP agreed within 0.05 eV on a centre and 1 point on a share nine times in ten, but another choice of orbitals often changes a share by 10 to 60% of itself, and typically moves a centre by 0.1 eV, or by 0.3 for an early metal's d and 0.7 for a metal's p."}, "notes": ["Our DFT code projects the states on free atoms' orbitals, made orthogonal by Löwdin's method, and our own script averages over energy, so counts and shares are approximate.", "A shell's centre is the mean energy of the middle 80% of its filled states, over all its element's atoms, and its marks are the means around their 10% and 90% points. Its count includes its share of the bonds, so a formally empty shell has one too.", "Energies are from the Fermi level, and states are counted down to −12 eV, or −17 for Y 4d, Ge 4s and Ge 4p. A shell may have gaps between its marks, so its centre is a mean and needn't be a level. Weight in a distant band can pull a mark far out, and the centre too.", "Densities of states are of both spins, and are converged to about 5%, except beside narrow peaks and in dips. Those at the Fermi level are averaged over about 0.1 eV, so beside a steep edge they take in its tail.", "The rest of the states lies in shells that aren't named, such as most elements' outer s, or in no orbital, as between the atoms. Most metals' empty p shells aren't projected on, so their neighbours' counts and shares take in part of that weight.", "The d shell of Y is wide enough to take in part of the neighbours' states, so its weight in the filled states and at the Fermi level can be too high.", "The remaining notes are on the crystal's structure and ground state.", "r²SCAN puts the magnetic metals Cr, Fe and Co too low in energy beside many of their compounds, so one that has been made can seem unstable, most of all where that element is among its competing phases.", "r²SCAN can give a metal moments that are too large, or that the real one lacks, and can choose the wrong order."], "caution": "The crystal's structure or ground state is in some doubt; see the notes after the results.", "structure": {"cell": {"a": 15.116, "b": 4.215, "c": 6.821, "beta": 116}, "sites": [["Y", "2a", 0, 0, 0], ["Y", "4i", 0.1272, 0, 0.6073], ["Fe", "4i", 0.3185, 0, 0.0061], ["Fe", "4i", 0.3338, 0, 0.667], ["Ge", "4i", 0.2221, 0, 0.2348], ["Ge", "4i", 0.4945, 0, 0.2996]], "relaxed_in": "r²SCAN", "starting_structure": "a calculated one from the Alexandria database"}, "values": {"filled_shells": {"Y 4d": {"electrons_per_atom": 2.2, "centre_eV": -2.67, "lower_mark_eV": -7.8, "upper_mark_eV": -0.5}, "Fe 3d": {"electrons_per_atom": 6.7, "centre_eV": -2.74, "lower_mark_eV": -4.3, "upper_mark_eV": -0.8}, "Ge 4s": {"electrons_per_atom": 1.4, "centre_eV": -9.14, "lower_mark_eV": -10.3, "upper_mark_eV": -5.6}, "Ge 4p": {"electrons_per_atom": 3.3, "centre_eV": -3.03, "lower_mark_eV": -5.2, "upper_mark_eV": -1.2}}, "states_at_the_fermi_level_per_eV_per_atom": 0.46, "mean_states_per_eV_per_atom_in_ranges_from_the_fermi_level": {"−1.5 to 0 eV": 0.69, "−0.3 to 0 eV": 0.42, "0 to 0.3 eV": 0.51, "0 to 1.5 eV": 0.69}, "shares_at_the_fermi_level_percent": {"Fe 3d": 53, "Y 4d": 27, "Ge 4p": 11, "Ge 4s": 1, "the rest": 7}, "states_at_the_fermi_level_per_eV_per_atom_of_its_element": {"Y 4d": 0.46, "Fe 3d": 0.68, "Ge 4s": 0.009, "Ge 4p": 0.14}}, "ground_state": {"method": "r²SCAN", "program": "our DFT code", "energy_above_hull_meV_per_atom": 52, "magnetic_order": "antiferromagnetic"}, "notes_on_the_results": {"notes": ["Within 1.5 eV of the Fermi level the density of states, per eV and atom and averaged over about 0.1 eV, is highest (1.07) at −1.15 eV. Within 1.5 eV of the Fermi level it is lowest (0.40) at −0.15 eV.", "The remaining notes are on the crystal's structure and ground state.", "In its magnetic order, a distortion strains the crystal by up to 0.3% and shifts atoms by up to 0.05 Å, which is averaged out in the structure that is given."]}, "run_times": {"this_property": ["Our DFT code, r²SCAN single point with density of states (22 atoms, 180 k-points, 1,089-point k-mesh for the density of states, spin-polarised): 5.1 min on 16 vCPUs (AMD EPYC)."]}}